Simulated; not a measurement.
{"formula": "BiTeSe", "space_group": "C2/m", "property": "dielectric response", "method": {"name": "r²SCAN perturbation theory for the field, and r²SCAN+rVV10 finite displacements for the vibrations, at 0 K", "program": "dft", "known_error": "In our tests of r²SCAN on salts of Pb or Bi, without spin–orbit coupling, the static permittivity was typically 17% from the measured one and up to 68% (12 crystals), and the electronic permittivity was typically 26% too low where it was over 10 (6 crystals)."}, "notes": ["The indices and the reflectance, at normal incidence, hold well below the gap and above the vibrations, and the polarisability is by Clausius and Mossotti's relation. A single permittivity is a mean over directions, and the single index and the reflectance follow from the mean electronic permittivity. The principal indices are listed lowest first, and the birefringence is their spread.", "Tensors have x along a and y in the plane of a and b, and a Born tensor is that of the atom at its site's listed position, with a row for each direction of the field.", "The listed frequencies are harmonic, at Γ and transverse, with each degenerate set given once. Stability away from Γ wasn't calculated.", "The remaining notes are on the crystal's structure and ground state.", "The ground state's two gaps alone don't show whether spin–orbit coupling has inverted the bands.", "Without spin–orbit coupling, the gap in r²SCAN+rVV10 of a compound of Pb, Bi or Po can be far wider than the real one, as it is in PbTe and Bi₂Te₃.", "With spin–orbit coupling a gap in r²SCAN+rVV10 is usually too narrow, unless the bands are inverted, so it needn't be nearer the real one than the gap without."], "caution": "Some of these results are doubtful; see the notes after them.", "values": {"static_permittivity": 47.8, "electronic_permittivity": 19.9, "ionic_permittivity": 27.9, "refractive_index": 4.46, "principal_refractive_indices": [3.528, 3.954, 5.614], "birefringence": 2.086, "reflectance_below_the_gap": 0.401, "electronic_polarisability_Å3_per_formula_unit": 20.3, "static_permittivity_tensor": [[23.1, 0, -1.1], [0, 84.8, 0], [-1.1, 0, 35.4]], "electronic_permittivity_tensor": [[14.2, 0, -5.6], [0, 15.6, 0], [-5.6, 0, 29.7]], "born_charges_e": [{"site": "Bi", "mean": 4.86, "tensor": [[4.22, 0, 0.61], [0, 6.83, 0], [1.21, 0, 3.54]]}, {"site": "Te", "mean": -1.82, "tensor": [[-1.97, 0, -0.25], [0, -3.02, 0], [-1.04, 0, -0.48]]}, {"site": "Se", "mean": -3.04, "tensor": [[-2.25, 0, -0.36], [0, -3.82, 0], [-0.17, 0, -3.06]]}], "infrared_active_frequencies_cm-1": [38, 57, 102, 103, 129, 169], "permittivity_that_each_adds": [1.25, 22.5, 0.6, 1.61, 1.06, 0.93], "other_optical_frequencies_cm-1": [29, 42, 72, 75, 116, 127, 129, 139, 179], "highest_polar_longitudinal_frequency_cm-1": 179}, "structure": {"cell": {"a": 15.95, "b": 4.333, "c": 5.95, "beta": 106.44}, "sites": [["Bi", "4i", 0.1621, 0, 0.2492], ["Te", "4i", 0.4809, 0, 0.7525], ["Se", "4i", 0.2086, 0, 0.7227]], "relaxed_in": "r²SCAN+rVV10", "starting_structure": "a calculated one from the Alexandria database"}, "ground_state": {"method": "r²SCAN+rVV10", "program": "dft", "energy_above_hull_meV_per_atom": 52, "magnetic_order": "none"}, "notes_on_the_results": {"notes": ["The least direct gap is only 0.47 eV in r²SCAN, whose gaps are usually too narrow, and spin–orbit coupling is left out, so the electronic permittivity and the figures that follow from it may be far off.", "Of the 27.9 that the ions add to the mean permittivity, 22.5 comes from the vibration at 57 cm⁻¹ (kinetic energy 50% Bi, 33% Te and 17% Se). The lowest vibration that adds 0.1 or more is at 38 cm⁻¹ (68% Te and 23% Bi), and adds 1.25. The polar vibrations' mean frequency, weighted by what each adds and taken over inverse squares, is 59 cm⁻¹.", "The lowest optical vibration's kinetic energy is 63% Bi and 30% Te, and the highest one's 83% Se and 17% Bi.", "Spin–orbit coupling may invert the bands, and these values, which leave it out, could then be far off.", "The structure's symmetry forbids piezoelectricity."]}, "run_times": {"this_property": ["r²SCAN+rVV10 finite-difference Γ-point phonons with their ground state (6 atoms, 200 k-points): 68 s on 16 vCPUs (AMD EPYC).", "r²SCAN DFPT permittivity and Born charges with their ground state (6 atoms, 200 k-points, 1,170-point k-mesh for the density and further k-points of its own for the field's response): 8.2 min on 16 vCPUs (AMD EPYC).", "Together these used 2.5 vCPU-hours."]}}